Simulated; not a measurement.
{"formula": "Hf3GeSi", "space_group": "P4/mbm", "property": "random alloy", "of": {"alloy": "Hf3(Ge1-xSix)2", "x": 0.5}, "method": {"name": "r²SCAN on a special quasirandom cell of 60 atoms, at 0 K and without the entropy of mixing", "program": "The DFT code, and icet 4.0 for the arrangement", "known_error": "We have no test on such alloys, and in our tests on eight alloys of two metals, the mixing energy missed the measured or fitted one by 17 meV per atom on average, and by 48 in Cu–Au."}, "notes": ["Neither end member was found to have moments, and the cell was calculated without spin.", "The distances are means over each shared site's 9 nearest atoms.", "The formation energy is relative to hcp Hf, diamond Si and diamond Ge."], "structure": {"cell": {"a": 7.055, "c": 3.684}, "sites": [["Hf", "2a", 0, 0, 0], ["Hf", "4h", 0.1718, 0.6718, 0.5], [{"Ge": 0.5, "Si": 0.5}, "4g", 0.3729, 0.8729, 0]], "relaxed_in": "r²SCAN", "starting_structure": "one between the relaxed Hf3Ge2 and Hf3Si2, both begun in the structure of Hf3Ge2, which is a calculated one from the Materials Project"}, "values": {"mixing_energy_meV_per_atom": 1.8, "interaction_parameter_eV_per_shared_site": 0.018, "formation_energy_eV_per_atom": -0.799, "density_g_per_cm3": 11.52, "volume_Å3_per_atom": 18.34, "volume_above_vegards_law_percent": 0.0, "mean_nearest_neighbour_distances_Å": {"Hf–Ge": 2.79, "Hf–Si": 2.78, "Ge–Ge": 2.59, "Ge–Si": 2.54, "Si–Si": 2.48}}, "ground_state": {"method": "r²SCAN", "program": "dft", "energy_above_hull_meV_per_atom": 2}, "notes_on_the_results": {"notes": ["The mixing energy takes the end members on the cell's own k-points, and would be 2.5 meV per atom with them on their usual meshes. In our tests on small cells of metals, the k-points left errors of up to 4 meV per atom in the mixing energy.", "The structure is the supercell's average, in Hf3Ge2's symmetry, and the atoms lie up to 0.04 Å from its sites. A learned potential took the relaxation's first steps, and DFT finished it."]}, "run_times": {"this_property": ["r²SCAN single point, 8 runs (10 atoms): from 8 s (180 k-points, light settings) to 18 s (180 k-points, spin-polarised, light settings) on 4 vCPUs (AMD EPYC), summing to 1.8 min.", "r²SCAN single point, 4 runs (spin-polarised, light settings): from 10 s (10 atoms, 180 k-points) to 20 s (20 atoms, 96 k-points) on 16 vCPUs (AMD EPYC), summing to 67 s.", "r²SCAN relaxation, 2 runs (10 atoms, 192 k-points, spin-polarised, 5 steps): 16 s each on 16 vCPUs (AMD EPYC).", "r²SCAN single point with band energies (10 atoms, 224 k-points, bands at 138 k-points): 11 s on 16 vCPUs (AMD EPYC).", "r²SCAN single point with density of states (10 atoms, 108 k-points, 864-point k-mesh for the density of states): 15 s on 4 vCPUs (AMD EPYC).", "r²SCAN+SOC single point with density of states (10 atoms, 108 k-points, 864-point k-mesh for the density of states): 29 s on 16 vCPUs (AMD EPYC).", "The learned potential PET-MAD, first guess at the structure, which DFT may not use (10 atoms): 15 s on 4 vCPUs (Intel Xeon).", "r²SCAN single point, 10 runs: from 8 s (10 atoms, 180 k-points, light settings) to 49 s (20 atoms, 96 k-points, spin-polarised, light settings) on 4 vCPUs (AMD EPYC), summing to 3.4 min.", "r²SCAN single point, 6 runs: from 13 s (10 atoms, 180 k-points, spin-polarised, light settings) to 5.7 min (60 atoms, 96 k-points) on 16 vCPUs (AMD EPYC), summing to 7.6 min.", "r²SCAN relaxation, 3 runs (5 steps): from 14 s (10 atoms, 216 k-points, spin-polarised) to 6.0 min (60 atoms, 48 k-points) on 16 vCPUs (AMD EPYC), summing to 6.5 min.", "r²SCAN single point with band energies (10 atoms, 252 k-points, bands at 138 k-points): 13 s on 16 vCPUs (Intel Xeon).", "The learned potential PET-MAD, relaxations of the shaken end members, with the choice of their supercell (60 atoms): 26 s on 4 vCPUs (Intel Xeon).", "icet and the learned potential PET-MAD, search for a special quasirandom structure, and its relaxation to start DFT from (60 atoms): 31 s on 4 vCPUs (Intel Xeon).", "Together these used 4.9 vCPU-hours.", "Of these, the runs added for a random alloy's supercell (methods run: r²SCAN, a learned potential) used 4.7 vCPU-hours.", "A calculation may also rest on runs that weren't added for it.", "Its runs, timed or not, include those on its pure end members."]}}